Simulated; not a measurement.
{"formula": "BaNpO2(PO4)·H2O", "space_group": "P2_1/c", "property": "refractive index and optical absorption", "method": {"name": "r²SCAN by independent particles, moved to HSE06's gap, without excitons, local fields, phonons or spin–orbit coupling", "program": "dft", "known_error": "We have no test on magnets, and in our tests on 54 other crystals with direct gaps over 1.2 eV, it missed the refractive index measured below the gap by 3% on average."}, "notes": ["Spin–orbit coupling, which is left out, splits a partly filled f shell, and may change the gap and this spectrum markedly.", "The onsets share the error of HSE06's gap. We have no test on such magnets, and in our tests on four magnetic dioxides of actinides HSE06 missed the measured gap by 0.3 eV on average.", "Coordinates of k are in the reciprocal axes of the conventional cell.", "The remaining notes are on the crystal's structure and ground state.", "A partly filled 5f shell has several states in r²SCAN, and a calculation can end in one that is up to 0.1 eV per atom above the lowest, with another gap and another ranking of the magnetic orders.", "The ground state's moments on neptunium are the spins alone, without the orbital moments that spin–orbit coupling brings. The real moments on neptunium, and their order, may be quite different, or they may vanish.", "r²SCAN puts the filled 5f levels of neptunium too high and the empty ones too low, so the real gap may be much wider than r²SCAN's, as it was by 1.5 to 2 eV in our tests of three dioxides.", "With spin–orbit coupling a gap in r²SCAN is usually too narrow, so it needn't be nearer the real one than the gap without.", "r²SCAN can choose the wrong magnetic order, or give one to a crystal that really has none."], "caution": "Some of these results are doubtful; see the notes after them.", "values": {"refractive_index_at_long_wavelengths": 1.72, "electronic_permittivity": 2.96, "refractive_index_at_589_nm": 1.74, "refractive_index_at_589_nm_by_polarisation": {"along b": 1.67, "perpendicular to the ab plane": 1.69, "along a": 1.84}, "birefringence_at_long_wavelengths": 0.165, "birefringence_at_589_nm": 0.17, "abbe_number": 59, "onset_of_direct_absorption_at_1_per_μm_eV": 4.16, "onset_above_band_gap_eV": 0.07, "onset_of_direct_absorption_at_10_per_μm_eV": 6.32, "direct_absorption_at_589_nm_per_μm": 0, "efficiency_of_an_ideal_solar_cell_0.5_μm_thick_by_direct_absorption_percent": 0.0}, "structure": {"cell": {"a": 6.85, "b": 7.082, "c": 13.221, "beta": 102.56}, "sites": [["Ba", "4e", 0.0718, 0.0576, 0.3537], ["Np", "4e", 0.4724, 0.2303, 0.1788], ["H", "4e", 0.1098, 0.0681, 0.9788], ["H", "4e", 0.1528, 0.5394, 0.3848], ["P", "4e", 0.4166, 0.7149, 0.077], ["O", "4e", 0.0732, 0.0637, 0.904], ["O", "4e", 0.2022, 0.2328, 0.6735], ["O", "4e", 0.2052, 0.6524, 0.0291], ["O", "4e", 0.2497, 0.7041, 0.3048], ["O", "4e", 0.4262, 0.6057, 0.6452], ["O", "4e", 0.4492, 0.2372, 0.5009], ["O", "4e", 0.478, 0.0639, 0.3408]], "relaxed_in": "r²SCAN", "starting_structure": "a calculated one from the Materials Project"}, "ground_state": {"method": "r²SCAN", "program": "dft", "energy_above_hull_meV_per_atom": 0, "magnetic_order": "antiferromagnetic", "kind_of_order_is_decided_in_this_method": false}, "notes_on_the_results": {"notes": ["Every transition is moved up by 2.27 eV, which makes the least direct gap 4.13 eV, as in HSE06. The band gap in HSE06 is 4.09 eV, and without phonons nothing is absorbed between the two.", "The transition across r²SCAN's least direct gap, at the zone-boundary point k = (0.5, 0, 0), is forbidden or nearly so: its Kane energy 2|p|²/m is under 0.01 eV. No transition at that point up to 3.0 eV higher has a mean Kane energy of 1 eV.", "Some polarisation reaches 1 per μm at 4.15 eV, but from 4.76 to 5.35 eV none does, and only at 6.21 eV do they all. The first polarisation lies perpendicular to the ab plane and the last nearly perpendicular to the bc plane, 75° apart. In between, the strongest absorption falls back to 0.00 per μm, at 4.94 eV.", "Up to 11 eV, the mean ε₂, smoothed by 0.1 eV, has peaks of 0.17 at 4.5 eV, 0.73 at 6.5 eV and 1.6 at 8.8 eV.", "The shift exceeds the gap that it corrects, so the strength of the absorption near the edge is uncertain. Where that absorption is strong, the index is uncertain too, even at long wavelengths. In a magnet one shift for all transitions is crude, and those within an ion's own shell, which colour many such crystals, are missing. Local fields, which are strong in a molecule or a molecular ion, would lower the index most along its bonds, and can halve the birefringence. With Np, spin–orbit coupling could lower the edge by anything from almost nothing to about 1.2 eV, and no value from this spectrum is corrected for that. If p, d or f levels of Np form a band edge, spin–orbit coupling mixes them, which can brighten a weak or forbidden transition, though not one that parity forbids, and can shrink the spread between polarisations. r²SCAN misplaces the f levels of Np, so the transitions from or to them are unreliable.", "A weaker band lies below the main absorption, and the onset at 1 per μm may be either's.", "The remaining notes are on the crystal's structure and ground state.", "The magnetic order is undecided, since the lowest states are too close to rank with confidence.", "The gap depends on the order: in r²SCAN and on the same k-points, another state, with a net moment of 1.0 μB per formula unit, has a gap that is 0.07 eV narrower.", "The ground state's band edges weren't searched for again with spin–orbit coupling, so its gap with that may be too wide."]}, "run_times": {"this_property": ["HSE06 single point with band energies, 2 runs (48 atoms, 12 k-points, bands at 7 k-points, spin-polarised): 19 to 20 min each on 32 vCPUs (AMD EPYC).", "PBEsol+U single point, 2 runs (48 atoms, 4 k-points, spin-polarised): 45 s to 1.7 min each on 4 vCPUs (AMD EPYC).", "PBEsol+U search for the lowest filling of the orbitals (48 atoms, 4 k-points, spin-polarised, light settings): 2.5 min on 4 vCPUs (AMD EPYC).", "r²SCAN single point with independent-particle optics, 2 runs (48 atoms, 72 k-points, spin-polarised): 6.9 min (1 k-point for the optics, 135 empty bands) and 72 min (205 empty bands, k·p interpolation between the k-points) on 16 vCPUs (AMD EPYC).", "Together these used 42 vCPU-hours."]}}